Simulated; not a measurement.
{"material": "amorphous Fe₆₂P₁₇Co₁₄Ni₇", "nominal_atomic_percent": {"Co": 14.0, "Fe": 62.0, "Ni": 7.0, "P": 17.0}, "how_its_cells_were_made": "The learned potential PET-OMat-S 1.0 cooled 4 melts of about 100 atoms (starting temperature 1500 to 1800 K) at 17 to 20 K/ps, with its pressure corrected to DFT's, to 45% of their starting temperature, and then to 300 K in a few ps. VASP, in r²SCAN at one k-point, with collinear spin from a ferromagnetic start, then relaxed each glass's atoms and volume at 0 K. So fast a quench leaves more disorder than a real glass has, and the composition may really crystallise or unmix.", "cell": "Number 2 of 4. One cell's values scatter about the glass's.", "atoms_in_the_cell": {"Co": 14, "Fe": 63, "Ni": 7, "P": 18}, "structure": {"method": "A learned potential's quench, relaxed in r²SCAN by VASP.", "cubic_cell_side_angstrom": 10.57, "positions_angstrom": {"Co": [[5.88, 6.84, 4.98], [10.01, 7.37, 3.08], [6.79, 8.6, 0.27], [7.64, 2.66, 7.17], [4.04, 6.75, 3.01], [5.47, 1.89, 0.89], [3.72, 10.15, 0.61], [9.9, 5.88, 9.79], [0.8, 8.4, 7.6], [8.67, 6.0, 5.09], [0.95, 2.94, 5.5], [9.16, 9.09, 7.27], [6.45, 9.25, 8.13], [2.66, 10.02, 7.87]], "Fe": [[1.64, 3.31, 3.0], [4.56, 4.2, 10.33], [0.78, 4.38, 8.21], [10.07, 4.98, 1.79], [0.62, 9.53, 3.66], [5.46, 6.51, 10.5], [3.1, 7.61, 7.59], [2.26, 1.86, 7.57], [7.69, 7.26, 8.98], [2.87, 2.37, 0.96], [3.6, 9.23, 3.68], [2.09, 8.89, 5.64], [4.91, 0.84, 7.16], [2.34, 0.86, 4.03], [8.94, 9.72, 4.81], [0.95, 2.19, 9.8], [3.67, 4.66, 1.93], [7.51, 7.85, 6.31], [4.04, 1.58, 9.39], [6.33, 7.03, 2.2], [7.54, 0.71, 0.76], [0.04, 2.42, 1.43], [7.68, 5.23, 0.15], [10.34, 7.84, 5.49], [8.95, 1.83, 9.55], [2.13, 8.32, 1.94], [8.86, 1.74, 5.31], [8.63, 7.22, 1.03], [9.53, 3.39, 3.59], [5.81, 10.03, 2.12], [9.58, 6.47, 7.47], [1.79, 7.22, 4.05], [1.84, 8.72, 9.91], [4.43, 8.52, 9.3], [7.91, 5.28, 2.86], [7.0, 5.05, 6.74], [4.98, 0.59, 4.45], [6.35, 9.02, 4.28], [1.48, 0.4, 1.78], [4.46, 5.2, 6.31], [0.29, 5.32, 4.2], [6.66, 1.13, 8.69], [6.01, 4.23, 1.65], [4.81, 9.04, 6.31], [5.43, 4.72, 4.06], [0.68, 6.93, 0.71], [0.21, 0.04, 8.58], [1.48, 6.13, 6.35], [9.61, 4.24, 6.26], [3.37, 5.5, 8.57], [7.0, 0.01, 6.14], [3.05, 6.57, 0.23], [9.93, 8.27, 9.58], [5.95, 2.61, 5.53], [6.76, 3.14, 9.81], [5.0, 3.23, 7.79], [8.21, 3.07, 1.3], [4.37, 2.76, 3.19], [6.92, 2.57, 3.2], [10.25, 2.28, 7.51], [3.56, 2.6, 5.44], [2.86, 4.85, 4.43], [8.23, 9.31, 2.29]], "Ni": [[5.54, 7.01, 7.65], [8.65, 4.3, 8.53], [8.33, 9.95, 9.44], [0.5, 0.27, 5.99], [9.08, 1.0, 2.73], [9.98, 0.17, 0.47], [1.49, 4.46, 0.35]], "P": [[3.71, 7.13, 5.28], [2.72, 3.45, 9.33], [8.69, 0.63, 7.54], [1.73, 5.74, 2.32], [4.45, 8.16, 1.32], [7.71, 3.94, 4.89], [0.25, 1.45, 3.9], [3.16, 0.32, 5.94], [10.46, 8.91, 1.44], [7.93, 7.56, 3.78], [7.24, 0.44, 3.79], [5.65, 10.42, 10.14], [3.88, 0.76, 2.39], [1.28, 6.61, 8.94], [2.14, 0.35, 9.87], [9.87, 3.79, 10.29], [5.99, 5.17, 8.74], [2.52, 4.09, 6.7]]}}, "density": {"method": "The volume that VASP's r²SCAN gave after the learned potential's quench.", "known_error": "Against 31 measured amorphous metals it was 3% high on average, and its root-mean-square error in a change was 9%.", "g_per_cm3": 7.47}}